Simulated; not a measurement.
{"formula": "Ag4CdGe2S7", "space_group": "Cc", "property": "surface energy and band edges", "of": {"face": "(1 1 0)", "terminations": ["Ag, with S at 0.17 Å and Ag at 0.56 Å beneath it as cut", "S, with Cd at 0.14 Å and GeS at 0.65 Å beneath it as cut"]}, "method": {"name": "r²SCAN on a slab", "program": "dft"}, "notes": ["The cut breaks 7.0 Ag–S (2.54 to 2.63 Å), 2.0 Cd–S (2.57 Å) and 1.0 Ge–S (2.29 Å) bonds per nm², for the two new faces together.", "The slab's two sides differ, so its energy and stress are their means, and any pair of numbers is in the order of the terminations.", "The slab is bare and stoichiometric. A learned potential (PET-OMat) chose its cut.", "The remaining notes are on the crystal's structure and ground state.", "r²SCAN puts Cu's and Ag's filled d levels too high, so such a compound's gap is typically 0.6 to 1.1 eV too narrow, and can close."], "caution": "Some of these results are doubtful; see the notes after them.", "values": {"mean_surface_energy_J_per_m2": null, "ionisation_energy_eV": null, "electron_affinity_eV": null}, "structure": {"cell": {"a": 17.568, "b": 6.834, "c": 10.588, "beta": 93.36}, "sites": [["Ag", "4a", 0, 0.1178, 0], ["Ag", "4a", 0.0683, 0.2998, 0.3547], ["Ag", "4a", 0.2182, 0.3148, 0.0744], ["Ag", "4a", 0.2752, 0.1703, 0.4543], ["Cd", "4a", 0.4275, 0.1697, 0.1657], ["Ge", "4a", 0.138, 0.1799, 0.711], ["Ge", "4a", 0.349, 0.3279, 0.7849], ["S", "4a", 0.046, 0.3245, 0.8143], ["S", "4a", 0.1098, 0.1252, 0.1656], ["S", "4a", 0.1636, 0.3421, 0.5412], ["S", "4a", 0.2445, 0.1722, 0.8571], ["S", "4a", 0.3185, 0.3591, 0.2557], ["S", "4a", 0.3895, 0.1852, 0.6127], ["S", "4a", 0.4398, 0.2917, 0.9379]], "relaxed_in": "r²SCAN", "starting_structure": "a calculated one from the Materials Project", "slab": {"atoms": 84, "thickness_A": 19.1, "surface_cell": {"a": 9.43, "b": 10.59, "gamma": 93.1}}}, "ground_state": {"method": "r²SCAN", "program": "dft", "energy_above_hull_meV_per_atom": 4, "magnetic_order": "none"}, "notes_on_the_results": {"notes": ["As cut, the slab has an electric field inside, from a polar cut or from charge that passes between its sides, and it wasn't relaxed. Another termination of this face needn't have one. Such a field tilts a slab's levels, and makes its energy depend on its thickness. So its figures are unreliable, and none is given as a value."], "on_the_method": {"known_error": "None applies, since it gives no value."}}, "run_times": {"this_property": ["The learned potential PET-OMat, first guess at the structure, which DFT may not use (28 atoms): 10 s on 4 vCPUs (AMD EPYC).", "The learned potential PET-OMat, screening and relaxations of candidate slabs, 7 runs: from 94 s (at most 128 atoms, 1 face) to 12 min (at most 128 atoms, 17 faces) on 16 vCPUs, summing to 29 min.", "r²SCAN single point, 37 runs: from 17 s (28 atoms, 36 k-points) to 15 min (168 atoms, 18 k-points, cell with vacuum) on 16 vCPUs (AMD EPYC), summing to 2.3 h.", "r²SCAN single point, 4 runs (28 atoms): from 32 s (18 k-points) to 46 s (24 k-points) on 4 vCPUs (AMD EPYC), summing to 2.8 min.", "r²SCAN relaxation in a fixed cell, 3 runs (cell with vacuum): from 2.0 min (84 atoms, 3 k-points, 9 steps) to 10 min (140 atoms, 12 k-points, 6 steps) on 16 vCPUs (AMD EPYC), summing to 23 min.", "r²SCAN single point with band energies, 2 runs: 20 s (28 atoms, 30 k-points, bands at 1 k-point) and 15 min (140 atoms, 24 k-points, bands at 11 k-points, cell with vacuum) on 16 vCPUs (AMD EPYC).", "r²SCAN single point with band energies (28 atoms, 15 k-points, bands at 1 k-point): 30 s on 4 vCPUs (AMD EPYC).", "HSE06 single point with band energies (28 atoms, 30 k-points, bands at 2 k-points): 93 s on 32 vCPUs (AMD EPYC).", "HSE06 single point (84 atoms, 6 k-points, cell with vacuum): 2.3 h on 32 vCPUs (Intel Xeon).", "Together these used 128 vCPU-hours.", "These runs were for 11 cuts of its faces together."]}}